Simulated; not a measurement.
{"formula": "SrCuNpO5", "space_group": "P-1", "property": "refractive index and optical absorption", "method": {"name": "r²SCAN by independent particles, moved to HSE06's gap, without excitons, local fields, phonons or spin–orbit coupling", "program": "dft", "known_error": "We have no test on magnets, and in our tests on 54 other crystals with direct gaps over 1.2 eV, it missed the refractive index measured below the gap by 3% on average."}, "notes": ["Spin–orbit coupling, which is left out, splits a partly filled f shell, and may change the gap and this spectrum markedly.", "The onsets share the error of HSE06's gap. We have no test on such magnets, and in our tests on four magnetic dioxides of actinides HSE06 missed the measured gap by 0.3 eV on average.", "Coordinates of k are in the reciprocal axes of the conventional cell.", "The remaining notes are on the crystal's structure and ground state.", "A partly filled 5f shell has several states in r²SCAN, and a calculation can end in one that is up to 0.1 eV per atom above the lowest, with another gap and another ranking of the magnetic orders. An order of the 5f electrons can distort a crystal far more here than it really does: in our tests it strained a cubic one by 3.5%.", "The ground state's moments on neptunium are the spins alone, without the orbital moments that spin–orbit coupling brings. The real moments on neptunium, and their order, may be quite different, or they may vanish.", "r²SCAN puts the filled 5f levels of neptunium too high and the empty ones too low, so the real gap may be much wider than r²SCAN's, as it was by 1.5 to 2 eV in our tests of three dioxides.", "r²SCAN can choose the wrong magnetic order, or give one to a crystal that really has none."], "caution": "Some of these results are doubtful; see the notes after them.", "structure": {"cell": {"a": 5.815, "b": 6.238, "c": 7.761, "alpha": 109.72, "beta": 94.61, "gamma": 111.81}, "sites": [["Sr", "2i", 0.3552, 0.6913, 0.1889], ["Cu", "2i", 0.2381, 0.6362, 0.6736], ["Np", "1a", 0, 0, 0], ["Np", "1b", 0, 0, 0.5], ["O", "2i", 0.0774, 0.6802, 0.8747], ["O", "2i", 0.1434, 0.9846, 0.2642], ["O", "2i", 0.2624, 0.8727, 0.5779], ["O", "2i", 0.2851, 0.3525, 0.6428], ["O", "2i", 0.3283, 0.2344, 0.0149]], "relaxed_in": "r²SCAN", "starting_structure": "a calculated one from the Alexandria database"}, "values": {"refractive_index_at_long_wavelengths": 2.05, "electronic_permittivity": 4.21, "refractive_index_at_589_nm": 2.13, "refractive_index_at_589_nm_by_polarisation": {"at 36° from a": 2.01, "at 21° from c": 2.1, "at 11° from b": 2.26}, "birefringence_at_long_wavelengths": 0.193, "birefringence_at_589_nm": 0.247, "abbe_number": 17, "onset_of_direct_absorption_at_1_per_μm_eV": 2.91, "onset_above_band_gap_eV": 0.17, "onset_of_direct_absorption_at_10_per_μm_eV": 4.23, "direct_absorption_at_589_nm_per_μm": 0, "efficiency_of_an_ideal_solar_cell_0.5_μm_thick_by_direct_absorption_percent": 5.0}, "ground_state": {"method": "r²SCAN", "program": "dft", "energy_above_hull_meV_per_atom": 98, "magnetic_order": "ferrimagnetic"}, "notes_on_the_results": {"notes": ["Every transition is moved up by 2.23 eV, which makes the least direct gap 2.86 eV, as in HSE06. The band gap in HSE06 is 2.74 eV, and without a phonon or the flip of a spin nothing is absorbed between the two.", "The transition across r²SCAN's least direct gap, at the zone-boundary point k = (0.5, −0.5, 0), is forbidden or nearly so: its Kane energy 2|p|²/m is under 0.01 eV. No transition at that point up to 3.0 eV higher has a mean Kane energy of 1 eV.", "Some polarisation reaches 1 per μm at 2.88 eV, and each has done so by 3.34 eV. But they don't all reach it at once until 3.66 eV.", "Up to 10 eV, the mean ε₂, smoothed by 0.1 eV, has peaks of 3.7 at 6.2 eV and 3.4 at 8.6 eV.", "Sunlight (AM1.5G) offers 3.6 mA/cm² above the band gap of 2.74 eV, of which a film 500 nm thick on a mirror, with no reflection at its front, absorbs 2.3 by direct transitions. With only the radiative loss of a perfect absorber with that gap, a film's efficiency would be 5.0%. That is as uncertain as the absorption near the edge.", "The shift exceeds the gap that it corrects, so the strength of the absorption near the edge is uncertain. Where that absorption is strong, the index is uncertain too, even at long wavelengths. In a magnet one shift for all transitions is crude, and those within an ion's own shell, which colour many such crystals, are missing. With Np, spin–orbit coupling could lower the edge by anything from almost nothing to about 1.2 eV, and no value from this spectrum is corrected for that. If p, d or f levels of Np form a band edge, spin–orbit coupling mixes them, which can brighten a weak or forbidden transition, though not one that parity forbids, and can shrink the spread between polarisations. r²SCAN misplaces the f levels of Np, so the transitions from or to them are unreliable.", "The remaining notes are on the crystal's structure and ground state.", "The crystal's relaxation moved far from the starting structure.", "The crystal's relaxation began in space group C2/c with 16 atoms in the primitive cell, and didn't keep that symmetry.", "Against the structure on which the magnetic orders were first compared, the lowest one's relaxation strains the crystal by up to 9.0% and shifts atoms by up to 0.58 Å."]}, "run_times": {"this_property": ["HSE06 single point with band energies, 2 runs (16 atoms, 36 k-points, bands at 7 k-points, spin-polarised): 8.8 to 13 min each on 16 vCPUs (Intel Xeon).", "PBEsol+U single point, 2 runs (16 atoms, 18 k-points, spin-polarised): 26 to 45 s each on 4 vCPUs (Intel Xeon).", "PBEsol+U search for the lowest filling of the orbitals (16 atoms, 18 k-points, spin-polarised, light settings): 60 s on 4 vCPUs (Intel Xeon).", "r²SCAN single point with independent-particle optics, 2 runs (16 atoms, 192 k-points, spin-polarised): 2.2 min (1 k-point for the optics, 56 empty bands) and 17 min (85 empty bands, k·p interpolation between the k-points) on 16 vCPUs (Intel Xeon).", "Together these used 11 vCPU-hours."]}}